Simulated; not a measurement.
{"material": "ZrO2 with Si on 6.25% of the cation sites, as a (001) film at -3% biaxial strain", "series": ["Fluorite oxides with 2 Si on cation sites, in a cell of 32 formula units, as a (001) film at -3% strain: the host changes", "ZrO2 with 2 Si on cation sites, in a cell of 32 formula units, as a (001) film: the strain changes", "ZrO2 with 2 X on cation sites, in a cell of 32 formula units, as a (001) film at -3% strain: the element X changes"], "method": "Plane-wave PAW DFT in our DFT code, with static nuclei, in a neutral periodic cell of 32 formula units, Zr30Si2O64. Structures were searched with the learned potential PET-MAD, which also proposed the steps, and relaxed on r²SCAN+rVV10's forces at the k-point (¼, ¼, ¼). Values in r²SCAN, PBEsol and LDA are each relaxed again in that functional, on its own lattice, and HSE06's are single points on the r²SCAN+rVV10 structures. Energies, gaps and charges are taken on four k-points that include Γ, after a search for lower electronic states, which also tries spin in the main method, and in the others if the gap is narrow. A gap is between the last filled and the first empty level there, a defect's included. The smooth cutoff is centred at 570 eV, or 510 eV in HSE06. The film is a bulk cell with no surfaces, whose plane is held at this strain from the same composition's stress-free polar phase (positive is tensile). It can stretch and shear out of that plane. The polar phase's long axis is a, its polar and spacer layers alternate along b, and its polar axis is c. Space groups are those of the pure oxides. Each phase was tested for a plateau by relaxing its atoms further, towards 0.001 eV/Å, and then its cell if they moved, and any fall of over 0.5 meV per formula unit was kept. The cations are in one fixed quasi-random arrangement. Coordinations are Hoppe's effective ones, with their weighted bond lengths. The search for the tetragonal phase leans against forms in which Hf and Zr lose their eighth bond, and of two searches for a sevenfold phase, one that keeps it whole is preferred to one that half collapses. Each rival phase is clamped to the same plane, in the lowest of the orientations that fit it best. The polar phase has the film's named orientation, and is listed again in its own lowest one, which is the fair match for its rivals. Lattices are in the first one's axes. The orientations that are tried follow the pure phase's shape and symmetry, so with dopants or vacancies an untried one can lie lower. The other methods keep the main one's orientations, which needn't be their lowest, as the functionals differ in how far they favour a denser one. A phase that wasn't found may last in an orientation that fits less well. Two cells' levels are lined up by the mean electrostatic potential at their O atoms. There is no vibrational, surface or interface energy.", "known_errors": ["The checks against measurements give mean differences, for r²SCAN+rVV10 unless another method is named. Our marks were set beforehand. A value's is in brackets, and changes between compositions or stresses have to be within 50% of their size, with 80% going the right way.", "The polar phase's lattice constants, against measured ones of HfO2 with Ce, Y or Zr and of ZrO2: 0.6% off on 16 values (mark 1%). This met our marks.", "The HSE06 gap, against a film of Hf0.5Zr0.5O2: 6% too high on 1 value (mark 10%). This met our marks.", "The tetragonal phase's energy over the monoclinic's at 0 K, against the heats of that change in hot HfO2 and ZrO2: 28% too high on 2 values (mark 30%); the change is 98% off. This missed our marks.", "Whether the dopants with which one lab found a high remanent polarisation (Y, La, Sr, Ba, Nd, Sm and Er) favour polar over monoclinic HfO2, at 6.25%, more than those with a low one (Al, Ga, In, Mg, Co and Ni): 42 of 42 pairs go the right way. This met our marks. The order within either group wasn't tested.", "Which way HfO2's phases move with more Y, Sr, Ba, Mg or Ce, against experiment: 5 of 6 go the right way. This met our marks. The wrong one is Mg's.", "Other dopants weren't checked, nor the effects of vacancies or strain.", "VASP's r²SCAN+rVV10 differs by 6% on 23 energies (of 36 meV per formula unit on average).", "In undoped crystals, on 33 energies (of 47 meV per formula unit on average), the differences from the RPA are 6% for r²SCAN+rVV10, 33% for r²SCAN, 13% for PBEsol, 35% for LDA and 50% for HSE06.", "A doped cell's stress-free phases are searched twice, the second time harder. So a lower form may remain.", "Another quasi-random arrangement of the dopants changed 84 energies between phases by 24% on average, and 28 meV per formula unit at most."], "doubts": ["Some of these results are doubtful; see the notes after them."], "energy_over_the_polar_phase_meV_per_formula_unit": {"monoclinic (P2₁/c)": {"r²SCAN+rVV10": -26.8, "r²SCAN": -41.4, "PBEsol": -46.5, "LDA": -37.0, "HSE06": -55.0, "methods_agree_on_the_sign": "yes"}, "antipolar orthorhombic (Pbca)": {"r²SCAN+rVV10": -21.4, "r²SCAN": -12.1, "PBEsol": -22.0, "LDA": -32.5, "HSE06": -10.4, "methods_agree_on_the_sign": "yes"}, "tetragonal (P4₂/nmc)": {"r²SCAN+rVV10": -68.9, "r²SCAN": -67.5, "PBEsol": -62.5, "LDA": -73.5, "HSE06": -69.9, "methods_agree_on_the_sign": "yes"}, "best-oriented polar": {"r²SCAN+rVV10": -31.3, "r²SCAN": -32.6, "PBEsol": -31.5, "LDA": -34.6, "HSE06": -37.5, "methods_agree_on_the_sign": "yes"}}, "lowest_of_these": {"r²SCAN+rVV10": "tetragonal", "r²SCAN": "tetragonal", "PBEsol": "tetragonal", "LDA": "tetragonal", "HSE06": "tetragonal"}, "phases": {"polar orthorhombic (Pca2₁)": {"search": "PET-MAD relaxed 25 starts, of which 25 kept this phase, and r²SCAN+rVV10 refined 2.", "r²SCAN+rVV10": {"a_b_c_A": [5.147, 4.897, 5.167], "angles_deg": [91.5, 90.0, 90.0], "volume_per_cation_site_A3": 32.55, "by_element": {"Si": {"coordination": 4.6, "bond_A": 1.739, "bader_charge_e": 3.29}, "Zr": {"coordination": 6.6, "bond_A": 2.123, "bader_charge_e": 2.68}, "O": {"coordination": 3.1, "bond_A": 2.072, "bader_charge_e": -1.36}}, "mean_anion_shifts_from_fluorite_A": {"tetragonal_along_a": 0.341, "polar_along_c": 0.283, "antipolar_along_c": 0.354}, "mean_stress_in_the_plane_GPa": -10.8, "rms_shift_from_the_pure_phase_A": 0.18}, "r²SCAN": {"a_b_c_A": [5.168, 4.908, 5.179], "angles_deg": [91.6, 90.0, 90.0]}, "PBEsol": {"a_b_c_A": [5.131, 4.887, 5.158], "angles_deg": [91.6, 90.0, 90.0]}, "LDA": {"a_b_c_A": [5.08, 4.854, 5.121], "angles_deg": [91.5, 90.0, 90.0]}, "gap_eV": {"r²SCAN+rVV10": 4.21, "r²SCAN": 4.2, "PBEsol": 3.66, "LDA": 3.68, "HSE06": 5.35}}, "monoclinic (P2₁/c)": {"search": "PET-MAD relaxed 28 starts, of which 28 kept this phase, and r²SCAN+rVV10 refined 4.", "r²SCAN+rVV10": {"a_b_c_A": [5.147, 4.897, 5.429], "angles_deg": [82.7, 90.0, 90.0], "volume_per_cation_site_A3": 33.93, "by_element": {"Si": {"coordination": 4.9, "bond_A": 1.768, "bader_charge_e": 3.3}, "Zr": {"coordination": 6.3, "bond_A": 2.109, "bader_charge_e": 2.67}, "O": {"coordination": 3.1, "bond_A": 2.071, "bader_charge_e": -1.36}}, "mean_stress_in_the_plane_GPa": -8.3}, "r²SCAN": {"a_b_c_A": [5.168, 4.908, 5.441], "angles_deg": [82.6, 90.0, 90.0]}, "PBEsol": {"a_b_c_A": [5.131, 4.887, 5.395], "angles_deg": [82.4, 90.0, 90.0]}, "LDA": {"a_b_c_A": [5.08, 4.854, 5.352], "angles_deg": [82.4, 90.0, 90.0]}, "gap_eV": {"r²SCAN+rVV10": 4.16, "r²SCAN": 4.16, "PBEsol": 3.39, "LDA": 3.36, "HSE06": 5.26}, "last_filled_and_first_empty_levels'_shifts_from_the_polar_phase_eV": {"HSE06": [-0.01, -0.1]}}, "antipolar orthorhombic (Pbca)": {"search": "PET-MAD relaxed 18 starts, of which 18 kept this phase, and r²SCAN+rVV10 refined 1.", "r²SCAN+rVV10": {"a_b_c_A": [5.147, 4.897, 5.245], "angles_deg": [90.0, 90.3, 90.0], "volume_per_cation_site_A3": 33.05, "by_element": {"Si": {"coordination": 4.7, "bond_A": 1.758, "bader_charge_e": 3.28}, "Zr": {"coordination": 6.7, "bond_A": 2.141, "bader_charge_e": 2.69}, "O": {"coordination": 3.2, "bond_A": 2.094, "bader_charge_e": -1.36}}, "mean_stress_in_the_plane_GPa": -1.8}, "r²SCAN": {"a_b_c_A": [5.168, 4.908, 5.252], "angles_deg": [90.0, 90.3, 90.0]}, "PBEsol": {"a_b_c_A": [5.131, 4.887, 5.236], "angles_deg": [90.0, 90.3, 90.0]}, "LDA": {"a_b_c_A": [5.08, 4.854, 5.201], "angles_deg": [90.0, 90.3, 90.0]}, "gap_eV": {"r²SCAN+rVV10": 3.99, "r²SCAN": 3.97, "PBEsol": 3.45, "LDA": 3.46, "HSE06": 5.09}, "last_filled_and_first_empty_levels'_shifts_from_the_polar_phase_eV": {"HSE06": [0.01, -0.25]}}, "tetragonal (P4₂/nmc)": {"search": "PET-MAD relaxed 17 starts, of which 17 kept this phase, and r²SCAN+rVV10 refined 2.", "r²SCAN+rVV10": {"a_b_c_A": [5.147, 4.897, 5.272], "angles_deg": [86.8, 89.3, 90.0], "volume_per_cation_site_A3": 33.17, "by_element": {"Si": {"coordination": 4.0, "bond_A": 1.66, "bader_charge_e": 3.31}, "Zr": {"coordination": 6.4, "bond_A": 2.126, "bader_charge_e": 2.69}, "O": {"coordination": 3.0, "bond_A": 2.068, "bader_charge_e": -1.36}}, "mean_stress_in_the_plane_GPa": -5.5, "rms_shift_from_the_pure_phase_A": 0.28, "share_of_Hf_and_Zr_with_eight_bonds_of_those_that_vacancies_allow": 0.6}, "r²SCAN": {"a_b_c_A": [5.168, 4.908, 5.293], "angles_deg": [86.4, 89.1, 90.0]}, "PBEsol": {"a_b_c_A": [5.131, 4.887, 5.258], "angles_deg": [86.5, 89.2, 90.0]}, "LDA": {"a_b_c_A": [5.08, 4.854, 5.197], "angles_deg": [86.9, 89.4, 90.0]}, "gap_eV": {"r²SCAN+rVV10": 4.55, "r²SCAN": 4.54, "PBEsol": 4.01, "LDA": 4.02, "HSE06": 5.69}, "last_filled_and_first_empty_levels'_shifts_from_the_polar_phase_eV": {"HSE06": [-0.2, 0.14]}}, "best-oriented polar": {"search": "PET-MAD relaxed 18 starts, of which 17 kept this phase, and r²SCAN+rVV10 refined 2.", "r²SCAN+rVV10": {"a_b_c_A": [5.147, 4.897, 5.351], "angles_deg": [90.4, 91.3, 90.0], "volume_per_cation_site_A3": 33.71, "by_element": {"Si": {"coordination": 4.8, "bond_A": 1.732, "bader_charge_e": 3.31}, "Zr": {"coordination": 6.4, "bond_A": 2.127, "bader_charge_e": 2.69}, "O": {"coordination": 3.0, "bond_A": 2.079, "bader_charge_e": -1.36}}, "mean_stress_in_the_plane_GPa": -2.6}, "r²SCAN": {"a_b_c_A": [5.168, 4.908, 5.372], "angles_deg": [90.5, 91.6, 90.0]}, "PBEsol": {"a_b_c_A": [5.131, 4.887, 5.338], "angles_deg": [90.4, 91.6, 90.0]}, "LDA": {"a_b_c_A": [5.08, 4.854, 5.279], "angles_deg": [90.3, 90.8, 90.0]}, "gap_eV": {"r²SCAN+rVV10": 4.21, "r²SCAN": 4.23, "PBEsol": 3.69, "LDA": 3.71, "HSE06": 5.34}, "last_filled_and_first_empty_levels'_shifts_from_the_polar_phase_eV": {"HSE06": [-0.09, -0.11]}}, "non-polar orthorhombic (Pbcn)": {"not_found": "It wasn't found without stress, so it wasn't tried as a film."}}, "r²SCAN+rVV10_structure_of_the_polar_phase": {"cell_A": [[10.294, 0.0, 0.0], [0.0, 9.794, 0.0], [0.007, -0.276, 10.331]], "fractional_positions": {"Si": "0.0247 0.9792 0.0459; 0.2235 0.4765 0.2992", "Zr": "0.0170 0.0108 0.4918; 0.9892 0.2416 0.2428; 0.9837 0.2391 0.7494; 0.0223 0.5234 0.9959; 0.0092 0.5073 0.5030; 0.9861 0.7289 0.2511; 0.9846 0.7493 0.7476; 0.2382 0.0153 0.2445; 0.2290 0.0155 0.7554; 0.2601 0.2488 0.9971; 0.2703 0.2305 0.5031; 0.2326 0.5147 0.7430; 0.2658 0.7427 0.0003; 0.2632 0.7379 0.4918; 0.5145 0.0167 0.9975; 0.5175 0.0059 0.4963; 0.4866 0.2492 0.2535; 0.4830 0.2441 0.7493; 0.5169 0.5161 0.9909; 0.5167 0.5094 0.4957; 0.4812 0.7350 0.2426; 0.4799 0.7439 0.7443; 0.7343 0.0092 0.2415; 0.7323 0.0156 0.7448; 0.7718 0.2406 0.9930; 0.7669 0.2384 0.4946; 0.7333 0.5085 0.2439; 0.7346 0.5138 0.7491; 0.7666 0.7509 0.0023; 0.7644 0.7413 0.4987", "O": "0.1251 0.1388 0.1146; 0.1242 0.1501 0.3699; 0.1298 0.1450 0.6192; 0.1313 0.1720 0.8629; 0.0854 0.4245 0.2094; 0.1910 0.4105 0.4451; 0.0613 0.4180 0.6856; 0.1912 0.4288 0.9376; 0.1195 0.6678 0.1141; 0.1262 0.6238 0.3638; 0.1266 0.6523 0.6180; 0.1215 0.6593 0.8672; 0.0574 0.9174 0.1934; 0.1863 0.9099 0.4258; 0.0606 0.9207 0.6861; 0.1658 0.9344 0.9626; 0.3805 0.1204 0.1261; 0.3732 0.0956 0.3741; 0.3793 0.0990 0.6261; 0.3683 0.1066 0.8768; 0.3101 0.3569 0.2161; 0.4409 0.3287 0.4440; 0.3128 0.3371 0.6848; 0.4335 0.3401 0.9347; 0.3869 0.6162 0.1072; 0.3550 0.5822 0.3550; 0.3774 0.6029 0.6142; 0.3707 0.6059 0.8643; 0.3153 0.8423 0.1827; 0.4365 0.8248 0.4330; 0.3081 0.8379 0.6817; 0.4238 0.8495 0.9229; 0.6370 0.1483 0.1219; 0.6205 0.1440 0.3701; 0.6288 0.1503 0.6202; 0.6149 0.1497 0.8725; 0.5654 0.4133 0.1755; 0.6851 0.4091 0.4249; 0.5627 0.4177 0.6834; 0.6898 0.4145 0.9269; 0.6351 0.6474 0.1213; 0.6164 0.6440 0.3700; 0.6302 0.6471 0.6205; 0.6187 0.6552 0.8716; 0.5630 0.9106 0.1770; 0.6892 0.9135 0.4298; 0.5626 0.9133 0.6760; 0.6830 0.9171 0.9305; 0.8967 0.0858 0.1028; 0.8747 0.1001 0.3619; 0.8786 0.1010 0.6138; 0.8615 0.1180 0.8584; 0.8220 0.3299 0.1823; 0.9393 0.3319 0.4322; 0.8153 0.3427 0.6743; 0.9398 0.3456 0.9366; 0.8801 0.5946 0.1254; 0.8680 0.5986 0.3750; 0.8794 0.6064 0.6252; 0.8724 0.6188 0.8761; 0.8146 0.8298 0.1925; 0.9427 0.8276 0.4412; 0.8119 0.8380 0.6867; 0.9384 0.8629 0.9588"}}, "notes_on_the_results": {"doubts": ["The cell that is listed as tetragonal is so only on average. It has distorted with the cell's own period, and only 60% of the Hf and Zr that could have eight bonds keep them. An undistorted tetragonal phase would lie higher."]}, "run_times": ["one phase's search with PET-MAD, and its r²SCAN+rVV10 relaxations in our DFT code, 10 runs (96 atoms): 186 to 573 s each on 4 vCPUs (AMD EPYC).", "tighter r²SCAN+rVV10 relaxations of the phases in our DFT code, 6 runs (96 atoms): 59 to 234 s each on 8 vCPUs (Intel Xeon).", "one phase's r²SCAN+rVV10 relaxations in our DFT code as a clamped film, with starts and steps from PET-MAD, 5 runs (96 atoms): 233 to 421 s each on 8 vCPUs (AMD EPYC, Intel Xeon).", "r²SCAN+rVV10 single points in our DFT code, with a search for lower electronic states and Bader charges (96 atoms): 1,623 s on 8 vCPUs (Intel Xeon).", "the phases, bands and saddle relaxed again in r²SCAN, in our DFT code, with steps from PET-MAD (96 atoms): 2,050 s on 8 vCPUs (Intel Xeon).", "tighter r²SCAN relaxations of the phases in our DFT code (96 atoms): 228 s on 8 vCPUs (AMD EPYC).", "r²SCAN single points in our DFT code, with a search for lower electronic states (96 atoms): 1,416 s on 8 vCPUs (Intel Xeon).", "the phases, bands and saddle relaxed again in PBEsol, in our DFT code, with steps from PET-MAD (96 atoms): 1,536 s on 8 vCPUs (Intel Xeon).", "tighter PBEsol relaxations of the phases in our DFT code (96 atoms): 290 s on 8 vCPUs (Intel Xeon).", "PBEsol single points in our DFT code, with a search for lower electronic states (96 atoms): 171 s on 8 vCPUs (Intel Xeon).", "the phases, bands and saddle relaxed again in LDA, in our DFT code, with steps from PET-MAD (96 atoms): 4,320 s on 8 vCPUs (Intel Xeon).", "tighter LDA relaxations of the phases in our DFT code (96 atoms): 387 s on 8 vCPUs (Intel Xeon).", "LDA single points in our DFT code, with a search for lower electronic states (96 atoms): 198 s on 8 vCPUs (Intel Xeon).", "HSE06 single points in our DFT code, with a search for lower electronic states (96 atoms): 3,199 s on 16 vCPUs (Intel Xeon)."]}